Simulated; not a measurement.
{"formula": "La2O2(O2)", "space_group": "Amm2", "property": "piezoelectric response", "method": {"name": "r²SCAN, from the Berry phases and stresses of strained cells, the Born charges and the vibrations at Γ, at 0 K", "program": "dft", "known_error": "In our tests of r²SCAN on three crystals like wurtzite, d₃₃ was 2 to 20% from the measured one, and a soft crystal's coefficients, or those whose electrons' and atoms' parts largely cancel, can be much further off."}, "notes": ["The coefficients are the independent ones of one domain, in Voigt's notation, with x along a and y in the plane of a and b. e is for a held strain, and d for a free crystal. Both change sign in the inverted crystal.", "The remaining notes are on the crystal's structure and ground state.", "The gap in r²SCAN is typically 20 to 30% too narrow, by our tests."], "values": {"largest_longitudinal_e_C_per_m2": 0.87, "largest_longitudinal_d_pC_per_N": 8.0, "largest_shear_d_pC_per_N": 17.8, "size_of_hydrostatic_d_pC_per_N": 5.8, "largest_longitudinal_g_mV_m_per_N": 51.5, "largest_thickness_coupling_k2_percent": 3.4, "largest_shear_thickness_coupling_k2_percent": 6.3, "largest_clamped_film_e31f_C_per_m2": 0.55, "largest_harvesting_figure_GPa": 1.9, "e_C_per_m2": {"e15": 0.43, "e24": 0.63, "e31": 0.61, "e32": 0.64, "e33": 0.55}, "d_pC_per_N": {"d15": 8.6, "d24": 17.8, "d31": 1.7, "d32": 1.7, "d33": 2.3}, "elastic_constants_GPa": {"C11": 187, "C12": 63.3, "C13": 77.2, "C22": 218, "C23": 66.2, "C33": 131, "C44": 35.5, "C55": 49.7, "C66": 52.4}}, "structure": {"cell": {"a": 4.305, "b": 3.748, "c": 11.523}, "sites": [["La", "2a", 0, 0, 0], ["La", "2b", 0.5, 0, 0.2851], ["O", "2a", 0, 0, 0.3729], ["O", "2b", 0.5, 0, 0.9111], ["O", "4c", 0.1735, 0, 0.6491]], "relaxed_in": "r²SCAN", "starting_structure": "a calculated one from the Alexandria database"}, "ground_state": {"method": "r²SCAN", "program": "dft", "energy_above_hull_meV_per_atom": 69, "magnetic_order": "none"}, "notes_on_the_results": {"notes": ["The longitudinal e is largest in size along (x, y, z) = (0.00, 0.73, 0.69), at +0.87 C/m². Of that, −0.17 comes from the electrons with the atoms held, and +1.04 from the atoms' shifts, to which the vibration at 198 cm⁻¹ (65% O and 35% La, by kinetic energy) gives +0.65.", "A plate's most nearly longitudinal thickness vibration has a coupling k² of up to 3.4%, with the plate's normal along (x, y, z) = (0.00, 0.59, 0.81). Along it, the static permittivity with the cell held is 15.4, and the stiffness against stretching is 145 GPa. A shear thickness vibration's k² is up to 6.3%, with the normal along b. Its motion is along (x, y, z) = (0.00, 0.00, 1.00), with an e of 0.63 C/m² in size and a stiffness at zero field of 35.5 GPa. The static permittivity along that normal is 18.8.", "In a film that its substrate holds in the plane, the transverse coefficient e₃₁,f, which is the charge on its faces for a stretch in the plane, is up to 0.55 C/m² in size, with the film's normal along (x, y, z) = (0.00, 0.84, 0.54). With that normal, e₃₁,f is −0.55 C/m² for a stretch along (x, y, z) = (0.00, −0.54, 0.84), against −0.09 for one across that. Of the −0.55, +0.13 comes from the electrons with the atoms held, and −0.68 from the atoms' shifts, to which the vibration at 194 cm⁻¹ (85% O and 15% La, by kinetic energy) gives −0.46. The harvesting figure e₃₁,f²/ε is up to 1.9 GPa, with the normal along (x, y, z) = (0.00, 0.82, 0.57), where e₃₁,f is 0.54 C/m² in size and the film's relative permittivity is 17.8.", "In size, the largest longitudinal d is 8.0 pC/N, along (x, y, z) = (0.00, 0.79, 0.62). The largest voltage coefficient g of a plate with electrodes on its faces, which is d over the free crystal's permittivity, both along its normal, is 51.5 mV m/N, along (x, y, z) = (0.00, 0.74, 0.67). The largest shear coefficient of any cut is 17.8 pC/N in size, with the field along b, and the shear in a plane that contains the field. The hydrostatic coefficient, which is the polarisation that an equal pressure on all sides gives, is 5.8 pC/N in size. For a field along the polar axis, in whichever sense gives the larger result, the least of the three principal strain coefficients is 1.7 pC/N, so the crystal swells in every direction.", "The remaining notes are on the crystal's structure and ground state.", "The crystal lies 69 meV per atom above another structure of this formula, one built by analogy with a form of NdO₂, in space group C2/m."]}, "run_times": {"this_property": ["r²SCAN DFPT Γ-point phonons, permittivity and Born charges with their ground state (6 atoms, 120 k-points, further k-points of its own for the field's response): 12 s on 16 vCPUs (Intel Xeon).", "r²SCAN single point with Berry-phase polarisation, 7 runs (6 atoms, 294 k-points): 16 to 22 s each on 4 vCPUs (Intel Xeon), summing to 2.1 min.", "Together these used 12 vCPU-minutes."]}}